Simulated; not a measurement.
{"material": "amorphous Al₀.₆Hf₀.₄O₁.₇ on GaP", "family": "amorphous insulators on silicon, germanium and other cubic channels", "design": {"channel": "GaP", "host": "Al", "guest": "Hf", "share": 0.4, "nitrogen": 0}, "what": "one periodic stack of amorphous Al₀.₆Hf₀.₄O₁.₇ and GaP(001), with two interfaces", "formula": "Al30Ga48Hf20O97P40", "method": "A stack is periodic, with two abrupt interfaces on GaP(001), and has no native oxide, interlayer, hydrogen or fixed charge. Both of the channel's faces end in Ga. The insulator has just enough extra anions to take the electrons of the faces' cut bonds. The insulator was melted and quenched between the faces by the learned potential PET-MAD, with every mass set to 25 u, under restraints that keep the channel whole, its back bonds free of anions, the anions apart and the film unpolarised. Then r²SCAN relaxed it for up to about eight steps at one k-point, with the channel's inner planes held, and lined up the two sides by the potentials at their atoms. The insulator's edges are medians over 6 cells of the glass alone, which PET-MAD quenched and r²SCAN relaxed. They are from PBE0 with 1/ε∞ of exact exchange, in one snapshot of PET-MAD's zero-point and 300 K vibrations. The channel's edges are HSE06's at r²SCAN's lattice, with the valence edge raised as spin–orbit coupling raises r²SCAN's. The code is our DFT code, but for the channel's lattice and spin–orbit shift and the glass's ε∞, which are VASP's.", "check_against_measurements": {"summary": "This method failed its check, against internal photoemission from one group on 12 channels and photoemission from seven groups on silicon. Between channels, a change in the insulator's conduction edge over the channel's valence edge was 0.68 eV off (root mean square), where 0.5 was allowed and predicting no change gives 0.70. A change of insulator was 0.69 eV off for electrons, against 0.64, and 0.87 for holes, against 0.92. Without silica, both were about twice as far off as predicting no change. Against internal photoemission, the conduction edges of insulators other than silica lay 0.5 eV too low on silicon, on average, and 0.5 eV too high on germanium. Barriers for holes were 0.7 eV too high on average, and Al₂O₃'s and HfO₂'s on silicon 0.9 to 2.3 eV too high. Nine of the alloy channels weren't compared, SiGe among them. The channel's gap, which the barrier for electrons subtracts, is unchecked, as are the density, the permittivity and the bonds.", "properties": {}}, "caveats": ["The potential feels no long-range field, and it sets where the ions near the interface end up, and so the interface's dipole. Melting eight pairs again in r²SCAN moved their mean barriers by up to 0.7 eV, and the standard errors leave that out.", "A stack has a gap if r²SCAN gives it over 0.3 eV at its one k-point. The others are averaged in, and the mean is unsound if they are the majority.", "By our own rule, a cell is partly crystallised if its cations' strongest Bragg peak is over half a perfect crystal's. Glassy ones have 0.15 to 0.4 of it, and some lie between.", "The hybrid's gaps of these glasses can miss those of real films by about 2 eV either way. Silica's is 9.9 eV against a measured 8.9 (Afanas'ev and Stesmans, 2000)."], "against_photoemission": "This very pair wasn't compared. In the check's Al₂O₃ on GaP, the insulator's conduction edge over the channel's valence edge is 0.21 eV below one group's measured value, and the barrier for holes is 1.27 eV above what follows from that group's gap of the insulator. This design may miss by another amount.", "this_stack": {"electron_barrier_ev": 2.011, "hole_barrier_ev": 2.562, "r2scan_gap_at_one_k_point_ev": 2.025}, "mean_of_all_stacks": {"electron_barrier_ev": 1.929, "hole_barrier_ev": 2.645, "percent_with_a_gap": 100.0}, "partly_crystallised": false, "strongest_bragg_peak_of_the_cations": 0.2, "mean_atom_of_the_channel_faces": {"bonds_to_insulator_anions": 2.0, "bonds_to_insulator_cations": 0.25, "bonds_along_the_face": 0.0, "share_with_under_four_bonds": 0.062}, "largest_force_left_ev_angstrom": 0.084, "quench_ps": 13.8, "structure_from_learned_potential": {"lattice_angstrom": [[10.9, 0.0, 0.0], [0.0, 10.9, 0.0], [0.0, 0.0, 32.448]], "sites_fractional": [["Ga", 0.0192, 0.0119, 0.4257], ["Ga", 0.2295, 0.2275, 0.4204], ["Ga", 0.0333, 0.5292, 0.4296], ["Ga", 0.2769, 0.7329, 0.4225], ["Ga", 0.5109, 0.0201, 0.4164], ["Ga", 0.7247, 0.2251, 0.4024], ["Ga", 0.5364, 0.5109, 0.4133], ["Ga", 0.7412, 0.7596, 0.4236], ["P", 0.1221, 0.3812, 0.3824], ["P", 0.3681, 0.1219, 0.3755], ["P", 0.1404, 0.8728, 0.384], ["P", 0.3875, 0.6174, 0.3765], ["P", 0.6331, 0.3805, 0.3686], ["P", 0.8867, 0.121, 0.3768], ["P", 0.6275, 0.8807, 0.3775], ["P", 0.8879, 0.638, 0.3852], ["Ga", 0.0025, 0.2589, 0.3368], ["Ga", 0.2486, 0.9947, 0.336], ["Ga", 0.0088, 0.755, 0.3394], ["Ga", 0.2477, 0.4956, 0.337], ["Ga", 0.493, 0.246, 0.3339], ["Ga", 0.7537, 0.0006, 0.3348], ["Ga", 0.5032, 0.7542, 0.3352], ["Ga", 0.7679, 0.5153, 0.3358], ["P", 0.125, 0.125, 0.2939], ["P", 0.375, 0.375, 0.2939], ["P", 0.125, 0.625, 0.2939], ["P", 0.375, 0.875, 0.2939], ["P", 0.625, 0.125, 0.2939], ["P", 0.875, 0.375, 0.2939], ["P", 0.625, 0.625, 0.2939], ["P", 0.875, 0.875, 0.2939], ["Ga", 0.0, 0.0, 0.2519], ["Ga", 0.25, 0.25, 0.2519], ["Ga", 0.0, 0.5, 0.2519], ["Ga", 0.25, 0.75, 0.2519], ["Ga", 0.5, 0.0, 0.2519], ["Ga", 0.75, 0.25, 0.2519], ["Ga", 0.5, 0.5, 0.2519], ["Ga", 0.75, 0.75, 0.2519], ["P", 0.125, 0.375, 0.21], ["P", 0.375, 0.125, 0.21], ["P", 0.125, 0.875, 0.21], ["P", 0.375, 0.625, 0.21], ["P", 0.625, 0.375, 0.21], ["P", 0.875, 0.125, 0.21], ["P", 0.625, 0.875, 0.21], ["P", 0.875, 0.625, 0.21], ["Ga", 0.0, 0.25, 0.168], ["Ga", 0.25, 0.0, 0.168], ["Ga", 0.0, 0.75, 0.168], ["Ga", 0.25, 0.5, 0.168], ["Ga", 0.5, 0.25, 0.168], ["Ga", 0.75, 0.0, 0.168], ["Ga", 0.5, 0.75, 0.168], ["Ga", 0.75, 0.5, 0.168], ["P", 0.125, 0.125, 0.126], ["P", 0.375, 0.375, 0.126], ["P", 0.125, 0.625, 0.126], ["P", 0.375, 0.875, 0.126], ["P", 0.625, 0.125, 0.126], ["P", 0.875, 0.375, 0.126], ["P", 0.625, 0.625, 0.126], ["P", 0.875, 0.875, 0.126], ["Ga", 0.9973, 0.9992, 0.0839], ["Ga", 0.2499, 0.2524, 0.084], ["Ga", 0.0009, 0.4976, 0.0835], ["Ga", 0.2496, 0.7485, 0.085], ["Ga", 0.503, 0.0028, 0.0837], ["Ga", 0.7485, 0.2489, 0.0822], ["Ga", 0.5021, 0.4996, 0.0826], ["Ga", 0.7512, 0.7478, 0.0837], ["P", 0.1155, 0.3672, 0.0399], ["P", 0.3894, 0.1421, 0.0439], ["P", 0.1293, 0.8756, 0.0439], ["P", 0.3671, 0.6226, 0.0417], ["P", 0.6268, 0.3746, 0.0384], ["P", 0.8617, 0.1109, 0.0395], ["P", 0.622, 0.8695, 0.0429], ["P", 0.8801, 0.6223, 0.0402], ["Ga", 0.0071, 0.2124, 0.0013], ["Ga", 0.2607, 0.0116, 0.0097], ["Ga", 0.9989, 0.7593, 0.0018], ["Ga", 0.2613, 0.4771, 0.0022], ["Ga", 0.4906, 0.2707, 0.9924], ["Ga", 0.7569, 0.9597, 0.9953], ["Ga", 0.489, 0.752, 0.0012], ["Ga", 0.7345, 0.5196, 0.9992], ["O", 0.4693, 0.5445, 0.687], ["O", 0.53, 0.6796, 0.7435], ["O", 0.2262, 0.8362, 0.5312], ["O", 0.2299, 0.5352, 0.95], ["O", 0.1234, 0.1246, 0.4459], ["O", 0.3613, 0.3663, 0.9721], ["O", 0.2379, 0.0033, 0.8382], ["O", 0.7618, 0.5117, 0.9415], ["O", 0.5184, 0.1007, 0.8226], ["O", 0.1478, 0.8812, 0.6111], ["O", 0.498, 0.7772, 0.942], ["Hf", 0.6657, 0.6094, 0.5759], ["Hf", 0.8851, 0.5446, 0.6666], ["O", 0.7825, 0.1606, 0.6645], ["O", 0.1315, 0.1041, 0.5644], ["Hf", 0.783, 0.9771, 0.6522], ["O", 0.2715, 0.6904, 0.6566], ["Al", 0.0592, 0.9839, 0.6485], ["O", 0.863, 0.0127, 0.9163], ["Hf", 0.9395, 0.5055, 0.5366], ["O", 0.8793, 0.3249, 0.8796], ["O", 0.9607, 0.111, 0.8493], ["O", 0.2216, 0.7189, 0.8803], ["Hf", 0.5216, 0.7209, 0.8081], ["O", 0.0461, 0.5753, 0.7005], ["Al", 0.334, 0.4339, 0.9204], ["O", 0.3809, 0.7297, 0.4712], ["Al", 0.2184, 0.4124, 0.5786], ["Hf", 0.2299, 0.664, 0.5102], ["O", 0.7952, 0.5425, 0.8565], ["O", 0.2315, 0.4835, 0.875], ["O", 0.0585, 0.651, 0.5359], ["Al", 0.8606, 0.4709, 0.9009], ["Al", 0.9383, 0.2081, 0.6803], ["O", 0.4735, 0.5255, 0.9091], ["O", 0.6184, 0.2327, 0.5821], ["O", 0.9647, 0.2093, 0.9453], ["O", 0.2647, 0.6191, 0.7358], ["O", 0.4502, 0.0317, 0.9011], ["O", 0.3542, 0.3173, 0.5873], ["Hf", 0.0733, 0.3878, 0.8481], ["Al", 0.649, 0.5373, 0.4881], ["O", 0.3472, 0.303, 0.4493], ["O", 0.2298, 0.4651, 0.6314], ["O", 0.947, 0.9875, 0.6912], ["O", 0.0593, 0.7263, 0.9481], ["O", 0.0307, 0.1501, 0.6382], ["Hf", 0.7182, 0.776, 0.7381], ["O", 0.1515, 0.2365, 0.8903], ["Hf", 0.4302, 0.4391, 0.6364], ["O", 0.6676, 0.9998, 0.6018], ["Al", 0.1468, 0.5903, 0.6549], ["O", 0.7, 0.0475, 0.5176], ["O", 0.0093, 0.6267, 0.6259], ["O", 0.9924, 0.2127, 0.7293], ["Al", 0.8694, 0.1657, 0.8928], ["Al", 0.4947, 0.2772, 0.4633], ["O", 0.5948, 0.6866, 0.8625], ["O", 0.7149, 0.9074, 0.8491], ["Hf", 0.9787, 0.7837, 0.5759], ["Al", 0.288, 0.8529, 0.651], ["O", 0.3779, 0.922, 0.9833], ["O", 0.4851, 0.9593, 0.468], ["Al", 0.2587, 0.9391, 0.7267], ["O", 0.6093, 0.628, 0.987], ["Al", 0.5297, 0.792, 0.4928], ["Hf", 0.5292, 0.1905, 0.8866], ["O", 0.923, 0.9051, 0.621], ["O", 0.8907, 0.3631, 0.6657], ["Hf", 0.7442, 0.3977, 0.8113], ["Al", 0.4746, 0.455, 0.8591], ["Al", 0.0206, 0.2029, 0.5852], ["O", 0.8802, 0.0146, 0.7752], ["O", 0.7378, 0.6032, 0.7009], ["O", 0.5619, 0.2278, 0.9448], ["O", 0.2665, 0.5194, 0.5422], ["O", 0.7583, 0.7766, 0.9118], ["Al", 0.8032, 0.9284, 0.4964], ["Al", 0.5984, 0.5385, 0.7226], ["Hf", 0.6139, 0.6444, 0.9237], ["Al", 0.2542, 0.8417, 0.845], ["O", 0.4106, 0.5699, 0.8241], ["O", 0.6503, 0.4474, 0.7624], ["Al", 0.7189, 0.9584, 0.9016], ["Hf", 0.2556, 0.9737, 0.5679], ["O", 0.1211, 0.2346, 0.8134], ["Hf", 0.112, 0.6657, 0.7581], ["Al", 0.5444, 0.8857, 0.5926], ["O", 0.5253, 0.8831, 0.5383], ["Al", 0.4813, 0.9403, 0.9428], ["O", 0.6933, 0.8212, 0.4754], ["O", 0.5662, 0.3348, 0.6575], ["O", 0.3967, 0.3247, 0.8823], ["O", 0.888, 0.9438, 0.4512], ["Al", 0.383, 0.6789, 0.706], ["Hf", 0.7221, 0.3103, 0.6296], ["Al", 0.7253, 0.1145, 0.566], ["Hf", 0.6925, 0.0413, 0.8075], ["O", 0.1091, 0.0005, 0.9071], ["Hf", 0.9801, 0.872, 0.9158], ["O", 0.9023, 0.8899, 0.5363], ["O", 0.5776, 0.648, 0.5192], ["O", 0.1565, 0.1246, 0.9829], ["O", 0.1613, 0.6335, 0.4511], ["Al", 0.3855, 0.0171, 0.8088], ["O", 0.5949, 0.1713, 0.4337], ["O", 0.6291, 0.9075, 0.7714], ["O", 0.9719, 0.4783, 0.479], ["O", 0.6032, 0.3646, 0.8493], ["O", 0.6941, 0.8712, 0.687], ["O", 0.2017, 0.9773, 0.6764], ["O", 0.7077, 0.1235, 0.8775], ["O", 0.8961, 0.8747, 0.9781], ["O", 0.5132, 0.2082, 0.5103], ["Hf", 0.9499, 0.1952, 0.7867], ["Al", 0.126, 0.1141, 0.8532], ["Hf", 0.7913, 0.7292, 0.8505], ["O", 0.1214, 0.5317, 0.8073], ["O", 0.9313, 0.3799, 0.8033], ["O", 0.0139, 0.5182, 0.8976], ["O", 0.9012, 0.7709, 0.7451], ["O", 0.7597, 0.2165, 0.7957], ["O", 0.6439, 0.9742, 0.9508], ["O", 0.5202, 0.5092, 0.5934], ["O", 0.7548, 0.4823, 0.5243], ["O", 0.8552, 0.2, 0.5803], ["Al", 0.2468, 0.6017, 0.8361], ["O", 0.6551, 0.6124, 0.4384], ["Al", 0.4637, 0.2279, 0.562], ["O", 0.2156, 0.7397, 0.8051], ["O", 0.3305, 0.0324, 0.7603], ["Al", 0.9654, 0.9201, 0.7409], ["O", 0.7092, 0.6926, 0.7955], ["O", 0.4118, 0.0752, 0.5566], ["Al", 0.5257, 0.0364, 0.5143], ["O", 0.3912, 0.9017, 0.612], ["O", 0.5557, 0.4255, 0.4644], ["O", 0.6224, 0.7538, 0.606], ["O", 0.7643, 0.49, 0.6176], ["Al", 0.1367, 0.6152, 0.915], ["O", 0.369, 0.8403, 0.7017], ["O", 0.4132, 0.8588, 0.8266], ["O", 0.0589, 0.3642, 0.5693], ["O", 0.9601, 0.7928, 0.8618], ["O", 0.1194, 0.8607, 0.7438], ["Al", 0.1096, 0.1449, 0.932], ["O", 0.8478, 0.6574, 0.5653]]}, "structure_after_r2scan": {"lattice_angstrom": [[10.9, 0.0, 0.0], [0.0, 10.9, 0.0], [0.0, 0.0, 32.448]], "sites_fractional": [["Ga", 0.0072, 0.0055, 0.4249], ["Ga", 0.2208, 0.2209, 0.4217], ["Ga", 0.0271, 0.5261, 0.43], ["Ga", 0.2703, 0.7314, 0.4232], ["Ga", 0.5063, 0.019, 0.4167], ["Ga", 0.7206, 0.2253, 0.404], ["Ga", 0.5334, 0.5117, 0.4131], ["Ga", 0.7398, 0.761, 0.4251], ["P", 0.1199, 0.3791, 0.3831], ["P", 0.364, 0.1218, 0.3759], ["P", 0.1365, 0.8707, 0.3842], ["P", 0.3836, 0.6182, 0.3769], ["P", 0.6307, 0.38, 0.3688], ["P", 0.8812, 0.1204, 0.377], ["P", 0.6252, 0.8801, 0.3781], ["P", 0.8845, 0.6375, 0.3856], ["Ga", 0.001, 0.2574, 0.3371], ["Ga", 0.2464, 0.9931, 0.336], ["Ga", 0.0066, 0.7529, 0.3393], ["Ga", 0.246, 0.494, 0.3373], ["Ga", 0.4916, 0.2445, 0.3342], ["Ga", 0.751, 0.9992, 0.3349], ["Ga", 0.5019, 0.7531, 0.3354], ["Ga", 0.7665, 0.5143, 0.3361], ["P", 0.125, 0.125, 0.2939], ["P", 0.375, 0.375, 0.2939], ["P", 0.125, 0.625, 0.2939], ["P", 0.375, 0.875, 0.2939], ["P", 0.625, 0.125, 0.2939], ["P", 0.875, 0.375, 0.2939], ["P", 0.625, 0.625, 0.2939], ["P", 0.875, 0.875, 0.2939], ["Ga", 0.0, 0.0, 0.2519], ["Ga", 0.25, 0.25, 0.2519], ["Ga", 0.0, 0.5, 0.2519], ["Ga", 0.25, 0.75, 0.2519], ["Ga", 0.5, 0.0, 0.2519], ["Ga", 0.75, 0.25, 0.2519], ["Ga", 0.5, 0.5, 0.2519], ["Ga", 0.75, 0.75, 0.2519], ["P", 0.125, 0.375, 0.21], ["P", 0.375, 0.125, 0.21], ["P", 0.125, 0.875, 0.21], ["P", 0.375, 0.625, 0.21], ["P", 0.625, 0.375, 0.21], ["P", 0.875, 0.125, 0.21], ["P", 0.625, 0.875, 0.21], ["P", 0.875, 0.625, 0.21], ["Ga", 0.0, 0.25, 0.168], ["Ga", 0.25, 0.0, 0.168], ["Ga", 0.0, 0.75, 0.168], ["Ga", 0.25, 0.5, 0.168], ["Ga", 0.5, 0.25, 0.168], ["Ga", 0.75, 0.0, 0.168], ["Ga", 0.5, 0.75, 0.168], ["Ga", 0.75, 0.5, 0.168], ["P", 0.125, 0.125, 0.126], ["P", 0.375, 0.375, 0.126], ["P", 0.125, 0.625, 0.126], ["P", 0.375, 0.875, 0.126], ["P", 0.625, 0.125, 0.126], ["P", 0.875, 0.375, 0.126], ["P", 0.625, 0.625, 0.126], ["P", 0.875, 0.875, 0.126], ["Ga", 0.9956, 1.0, 0.0837], ["Ga", 0.2488, 0.2531, 0.0839], ["Ga", 0.9995, 0.4981, 0.0834], ["Ga", 0.2481, 0.7497, 0.085], ["Ga", 0.5017, 0.0036, 0.0837], ["Ga", 0.7479, 0.2491, 0.0822], ["Ga", 0.5008, 0.5003, 0.0825], ["Ga", 0.7502, 0.7485, 0.0836], ["P", 0.1131, 0.3665, 0.0399], ["P", 0.3877, 0.1425, 0.0437], ["P", 0.1262, 0.8754, 0.0436], ["P", 0.3646, 0.6225, 0.0419], ["P", 0.6246, 0.3747, 0.0387], ["P", 0.8588, 0.1102, 0.0394], ["P", 0.6191, 0.8694, 0.043], ["P", 0.8772, 0.6221, 0.0402], ["Ga", 0.0044, 0.2121, 0.0011], ["Ga", 0.2572, 0.0118, 0.0099], ["Ga", 0.9947, 0.759, 0.0016], ["Ga", 0.2579, 0.4772, 0.0024], ["Ga", 0.4883, 0.272, 0.9923], ["Ga", 0.7524, 0.9598, 0.9948], ["Ga", 0.4844, 0.753, 0.0011], ["Ga", 0.729, 0.5215, 0.9992], ["O", 0.457, 0.5427, 0.6866], ["O", 0.5207, 0.6767, 0.7433], ["O", 0.2131, 0.8328, 0.5318], ["O", 0.222, 0.5324, 0.9501], ["O", 0.1108, 0.1185, 0.4456], ["O", 0.3586, 0.3675, 0.9726], ["O", 0.2279, 0.0025, 0.838], ["O", 0.7544, 0.5109, 0.9416], ["O", 0.5083, 0.0988, 0.8228], ["O", 0.1385, 0.8794, 0.6113], ["O", 0.4927, 0.7762, 0.9417], ["Hf", 0.6557, 0.6073, 0.5758], ["Hf", 0.8753, 0.5411, 0.666], ["O", 0.7727, 0.1575, 0.6646], ["O", 0.1219, 0.1009, 0.565], ["Hf", 0.7739, 0.9746, 0.6522], ["O", 0.2586, 0.6893, 0.6568], ["Al", 0.0492, 0.981, 0.6483], ["O", 0.8553, 0.011, 0.916], ["Hf", 0.9302, 0.5031, 0.5369], ["O", 0.8717, 0.3226, 0.88], ["O", 0.9516, 0.1091, 0.8488], ["O", 0.2131, 0.7171, 0.8804], ["Hf", 0.514, 0.7229, 0.808], ["O", 0.0348, 0.5739, 0.7004], ["Al", 0.3275, 0.433, 0.9208], ["O", 0.3723, 0.7277, 0.472], ["Al", 0.2091, 0.4091, 0.5795], ["Hf", 0.2201, 0.6608, 0.5105], ["O", 0.784, 0.5407, 0.8573], ["O", 0.2227, 0.4825, 0.8749], ["O", 0.0478, 0.6486, 0.5352], ["Al", 0.8516, 0.4685, 0.9009], ["Al", 0.9277, 0.2047, 0.6803], ["O", 0.4657, 0.5253, 0.9086], ["O", 0.6083, 0.2291, 0.5828], ["O", 0.9586, 0.2056, 0.9456], ["O", 0.2548, 0.6181, 0.7363], ["O", 0.4415, 0.0336, 0.9024], ["O", 0.3456, 0.3143, 0.5874], ["Hf", 0.0641, 0.387, 0.8483], ["Al", 0.64, 0.5358, 0.4881], ["O", 0.3357, 0.2928, 0.4526], ["O", 0.2208, 0.4614, 0.6322], ["O", 0.9373, 0.985, 0.6911], ["O", 0.0523, 0.7241, 0.9479], ["O", 0.0197, 0.1468, 0.6382], ["Hf", 0.7076, 0.7708, 0.7379], ["O", 0.142, 0.2335, 0.8901], ["Hf", 0.4213, 0.4328, 0.6369], ["O", 0.6581, 0.9965, 0.6019], ["Al", 0.1362, 0.5863, 0.655], ["O", 0.6914, 0.0438, 0.5178], ["O", 0.0, 0.6205, 0.6252], ["O", 0.9815, 0.2105, 0.7294], ["Al", 0.8613, 0.1633, 0.8923], ["Al", 0.4864, 0.2754, 0.4637], ["O", 0.5864, 0.6902, 0.8624], ["O", 0.708, 0.9061, 0.849], ["Hf", 0.9708, 0.7819, 0.5749], ["Al", 0.2769, 0.8512, 0.651], ["O", 0.3763, 0.92, 0.9849], ["O", 0.4773, 0.9566, 0.468], ["Al", 0.249, 0.9372, 0.7265], ["O", 0.604, 0.6288, 0.9869], ["Al", 0.5198, 0.7898, 0.4933], ["Hf", 0.522, 0.1908, 0.8869], ["O", 0.9127, 0.8993, 0.6212], ["O", 0.8811, 0.3601, 0.6662], ["Hf", 0.7327, 0.397, 0.8105], ["Al", 0.464, 0.454, 0.8586], ["Al", 0.0105, 0.2001, 0.5853], ["O", 0.8682, 0.0129, 0.7749], ["O", 0.7271, 0.6009, 0.7005], ["O", 0.5601, 0.2303, 0.9445], ["O", 0.2557, 0.5184, 0.5435], ["O", 0.7535, 0.7763, 0.9115], ["Al", 0.7938, 0.9253, 0.4965], ["Al", 0.5865, 0.5356, 0.7218], ["Hf", 0.6071, 0.6426, 0.9231], ["Al", 0.2435, 0.8405, 0.8452], ["O", 0.4015, 0.5704, 0.8241], ["O", 0.6396, 0.4443, 0.7615], ["Al", 0.7115, 0.9565, 0.9014], ["Hf", 0.2463, 0.9712, 0.5677], ["O", 0.1104, 0.2342, 0.8129], ["Hf", 0.1019, 0.6642, 0.7582], ["Al", 0.5344, 0.8832, 0.5928], ["O", 0.5142, 0.8808, 0.5387], ["Al", 0.4751, 0.939, 0.9431], ["O", 0.6837, 0.8176, 0.4768], ["O", 0.5596, 0.3331, 0.6586], ["O", 0.3883, 0.3235, 0.8829], ["O", 0.8768, 0.9304, 0.4499], ["Al", 0.3711, 0.6763, 0.7055], ["Hf", 0.7135, 0.3076, 0.6298], ["Al", 0.7158, 0.1119, 0.5662], ["Hf", 0.6817, 0.0387, 0.8075], ["O", 0.0998, 0.9959, 0.9072], ["Hf", 0.9697, 0.8678, 0.9154], ["O", 0.8962, 0.8904, 0.5357], ["O", 0.5669, 0.6449, 0.5196], ["O", 0.1531, 0.1243, 0.9827], ["O", 0.154, 0.6312, 0.4513], ["Al", 0.3755, 0.0152, 0.8089], ["O", 0.588, 0.1712, 0.4337], ["O", 0.6156, 0.899, 0.7733], ["O", 0.9656, 0.4748, 0.4796], ["O", 0.5933, 0.3642, 0.849], ["O", 0.6848, 0.8734, 0.6883], ["O", 0.1915, 0.9757, 0.6764], ["O", 0.6992, 0.1216, 0.8771], ["O", 0.8907, 0.8738, 0.9783], ["O", 0.5083, 0.2057, 0.5105], ["Hf", 0.9386, 0.1947, 0.7868], ["Al", 0.1165, 0.1135, 0.8526], ["Hf", 0.7839, 0.7272, 0.85], ["O", 0.1113, 0.5306, 0.8073], ["O", 0.9197, 0.3793, 0.8035], ["O", 0.0049, 0.5162, 0.8977], ["O", 0.8906, 0.7691, 0.7452], ["O", 0.7486, 0.2153, 0.796], ["O", 0.6373, 0.9729, 0.9507], ["O", 0.5123, 0.5059, 0.5948], ["O", 0.7462, 0.481, 0.5242], ["O", 0.8457, 0.1968, 0.5803], ["Al", 0.2372, 0.6009, 0.8358], ["O", 0.6522, 0.611, 0.4388], ["Al", 0.455, 0.2256, 0.5618], ["O", 0.2035, 0.7395, 0.8054], ["O", 0.3216, 0.0299, 0.7601], ["Al", 0.9548, 0.9182, 0.7409], ["O", 0.7015, 0.6875, 0.7953], ["O", 0.4015, 0.0736, 0.556], ["Al", 0.5166, 0.0339, 0.5142], ["O", 0.3812, 0.8998, 0.6122], ["O", 0.5455, 0.4249, 0.4641], ["O", 0.6112, 0.7506, 0.6065], ["O", 0.7568, 0.487, 0.6169], ["Al", 0.1292, 0.6126, 0.9147], ["O", 0.3586, 0.838, 0.7017], ["O", 0.402, 0.8579, 0.8269], ["O", 0.0498, 0.3607, 0.57], ["O", 0.9528, 0.7893, 0.8609], ["O", 0.1091, 0.8602, 0.7438], ["Al", 0.1026, 0.1403, 0.9318], ["O", 0.8376, 0.6581, 0.5654]]}, "definitions": "The barrier for holes is the channel's valence edge less the insulator's, and that for electrons is the insulator's conduction edge less the channel's. By our own rule, the glass's valence edge passes over one filled level for every 20 anions, which in oxides usually puts it 0.2 to 0.7 eV under the highest, and with nitrogen can put it further. Its conduction edge passes over up to as many empty levels that are spread over fewer than ten atoms.", "run_times": ["r²SCAN and HSE06 on the channel's crystal in our DFT code (8 atoms): 15 s on 16 vCPUs (AMD EPYC).", "melt, quench and vibrations of the glass with PET-MAD, 6 runs (108 atoms): 1,012 to 2,528 s each on 4 vCPUs (AMD EPYC, Intel Xeon).", "r²SCAN relaxation of the glass in our DFT code, 6 runs (108 atoms): 90 to 277 s each on 16 vCPUs (AMD EPYC, Intel Xeon).", "levels of the glass in our DFT code, once with HSE06 and twice with dielectric-dependent PBE0, 6 runs (108 atoms): 257 to 540 s each on 16 vCPUs (AMD EPYC, Intel Xeon).", "melt and quench of the insulator on the channel with PET-MAD, 10 runs (235 atoms): 700 to 1,082 s each on 16 vCPUs (AMD EPYC, Intel Xeon).", "r²SCAN relaxation of the stack in our DFT code, 10 runs (235 atoms): 134 to 686 s each on 16 vCPUs (AMD EPYC, Intel Xeon)."]}